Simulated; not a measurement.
{"formula": "AgPtF6", "space_group": "P-1", "property": "relaxed structure and formation energy", "method": {"name": "r²SCAN", "program": "our DFT code", "known_error": "On oxides and halides in our tests, it missed measured formation enthalpies by 0.07 eV per atom and volumes by 1% on average. Its competing phases and elements may have used any of our builds. Put on one zero, their energies agreed within 0.13 meV per atom in nine of ten, but about one magnetic run in fifty ended in another state."}, "notes": ["A learned potential took the relaxation's first steps, and DFT finished it. No distortion of lower symmetry was looked for, except any that an order of spins or orbitals brings, so the crystal may be unstable against one.", "The values with spin–orbit coupling rest on a further run, with no atom moved and the spins started along c. All the others leave it out. In our tests on six compounds, our DFT code and VASP differed by 0.01 eV per atom on average in the coupling's effect on the formation energy.", "The hull is built from a list of measured and predicted phases of these elements, in the same method. Most of those were relaxed by a learned potential and then loosely by DFT, which in a few left the potential's cell as it was.", "In our tests the cohesive energies of 22 transition metals missed by 0.4 eV per atom on average, and a compound carries its elements' errors in proportion.", "A label such as Ag1 counts that element's sites, in the structure's order.", "The formation energy is relative to fcc Ag, fcc Pt and F₂ molecules.", "Its two gaps alone don't show whether spin–orbit coupling has inverted the bands.", "r²SCAN can choose the wrong magnetic order, or give one to a crystal that really has none."], "caution": "Some of these results are doubtful; see the notes after them.", "values": {"formation_energy_eV_per_atom": -1.478, "energy_above_hull_meV_per_atom": 0, "cohesive_energy_eV_per_atom": 3.21, "band_gap_eV": 0.33, "gap_is_direct": false, "least_direct_gap_eV": 0.34, "density_g_per_cm3": 6.35, "volume_Å3_per_atom": 13.63, "magnetic_order": "ferromagnetic", "kind_of_order_is_decided_in_this_method": true, "net_moment_μB_per_formula_unit": 1.0, "formation_energy_with_spin_orbit_eV_per_atom": -1.499, "band_gap_with_spin_orbit_eV": 0.27, "dimensions_of_bonding": 3, "is_polar": false, "nearest_neighbours_Å": {"Pt–F": 1.91, "Ag–F": 2.12}, "neighbours": {"Ag1": "6 F (2 at 2.12, 2 at 2.23 and 2 at 2.41 Å) [AgF₆ octahedron, uneven bonds, angles 82 to 98°]", "Ag2": "6 F (2 at 2.15, 2 at 2.16 and 2 at 2.45 Å) [AgF₆ octahedron, uneven bonds, angles 85 to 95°]", "Pt": "6 F at 1.91 to 1.96 Å [PtF₆ octahedron]", "F1, F2, F4 and F6": "1 Pt at 1.93 to 1.96 Å and 1 Ag at 2.12 to 2.23 Å (Pt–F–Ag 126 to 135°)", "F3 and F5": "1 Pt at 1.91 to 1.92 Å and 1 Ag at 2.41 to 2.45 Å (Pt–F–Ag 132 to 136°)"}, "shortest_distances_of_other_pairs_Å": {"Ag–Pt": 3.7}, "lowest_mixture_of_other_formulas": [{"formula": "PtF4", "space_group": "Fdd2", "share_of_atoms": 0.625, "formation_energy_eV_per_atom": -1.44, "structure_is_from": "the Materials Project"}, {"formula": "AgF2", "space_group": "Pbca", "share_of_atoms": 0.375, "formation_energy_eV_per_atom": -1.328, "structure_is_from": "the Materials Project"}], "energy_above_that_mixture_meV_per_atom": -80}, "structure": {"cell": {"a": 5.009, "b": 5.062, "c": 10.194, "alpha": 77.09, "beta": 77.55, "gamma": 60.73}, "sites": [["Ag", "1a", 0, 0, 0], ["Ag", "1h", 0.5, 0.5, 0.5], ["Pt", "2i", 0.2013, 0.2867, 0.2497], ["F", "2i", 0.0796, 0.6653, 0.8677], ["F", "2i", 0.1356, 0.4332, 0.634], ["F", "2i", 0.1516, 0.9529, 0.3623], ["F", "2i", 0.2659, 0.6228, 0.1367], ["F", "2i", 0.4669, 0.9833, 0.8657], ["F", "2i", 0.49, 0.2275, 0.3667]], "relaxed_in": "r²SCAN", "before_relaxation": {"source": "a calculated one from the Materials Cloud three-dimensional crystals database, as copied in the data set Massive Atomic Diversity", "space_group": "P-1", "cell": {"a": 5.101, "b": 5.115, "c": 10.207, "alpha": 76, "beta": 76.3, "gamma": 60.52}, "sites": [["Ag", "1a", 0, 0, 0], ["Ag", "1h", 0.5, 0.5, 0.5], ["Pt", "2i", 0.2217, 0.2706, 0.2501], ["F", "2i", 0.0525, 0.6819, 0.8657], ["F", "2i", 0.114, 0.4542, 0.6353], ["F", "2i", 0.1737, 0.935, 0.3645], ["F", "2i", 0.2786, 0.6073, 0.1359], ["F", "2i", 0.4456, 0.9971, 0.8651], ["F", "2i", 0.4991, 0.2171, 0.3661]]}}, "notes_on_the_results": {"notes": ["Through its 6 F, each Ag shares corners with 6 Pt. Through its 6 F, Pt shares corners with 6 Ag.", "Another structure of this formula, one built by analogy with a form of AgPdF₆, in space group P-1 too, with much the same sites, lies 7 meV per atom above the crystal.", "The band gap is indirect, from a point near k = (0.18, 0.15, 0.57) to the zone-boundary point k = (0, 0.5, 0). Both edges of the gap belong to the minority spin. The least direct gap within one spin lies at a point near k = (0.24, 0.21, −0.34). Here k is in the reciprocal axes of the conventional cell.", "Without a U, the gap in r²SCAN of a compound with moments on an open d shell can be several times too narrow."]}, "run_times": {"relaxation_and_ground_state": ["Our DFT code, r²SCAN single point, 24 runs: from 6 s (16 atoms, 96 k-points, light settings) to 80 s (64 atoms, 48 k-points, spin-polarised) on 16 vCPUs (AMD EPYC), summing to 8.2 min.", "Our DFT code, r²SCAN relaxation (16 atoms, 96 k-points, spin-polarised, 7 steps): 23 s on 16 vCPUs (AMD EPYC).", "Our DFT code, r²SCAN single point with band energies, 4 runs (16 atoms, spin-polarised): from 16 s (60 k-points, bands at 20 k-points) to 36 s (192 k-points, bands at 347 k-points) on 16 vCPUs (AMD EPYC), summing to 92 s.", "Our DFT code, r²SCAN+SOC single point with band energies, 2 runs (16 atoms, 60 k-points): 74 s (bands at 20 k-points) and 7.1 min (with a search for the band edges over many further k-points) on 16 vCPUs (AMD EPYC).", "Together these used 4.9 vCPU-hours."]}}